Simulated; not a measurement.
{"formula": "Na3Si17", "space_group": "Fd-3m", "property": "the elastic constants, and the bulk, shear and Young's moduli, in a hybrid", "method": {"name": "small strains in a hybrid, starting from the crystal as relaxed in HSEsol", "program": "dft", "run_in": "HSEsol", "in_general": "The crystal is strained slightly along each independent direction, in the hybrid that relaxed it and its own magnetic order. Each cell's atoms are relaxed on a coarse k-mesh, and r²SCAN's change of stress on a fine one corrects for that, except in a magnetic or correlated insulator, or where a strain nearly closes r²SCAN's gap. The moduli are Hill's means at 0 K. The DFT code relaxes the crystal and each strained cell's atoms, and gives the stresses. Our own scripts combine them and fit the constants."}, "structure": {"origin_choice": 2, "cell": {"a": 14.636}, "sites": [["Na", "8a", 0.125, 0.125, 0.125], ["Na", "16d", 0.5, 0.5, 0.5], ["Si", "8b", 0.375, 0.375, 0.375], ["Si", "32e", 0.282, 0.282, 0.282], ["Si", "96g", 0.0673, 0.0673, 0.8712]], "relaxed_in": "HSEsol", "starting_structure": "a measured one from the Crystallography Open Database"}, "values": {"bulk_modulus_in_GPa": null, "shear_modulus_in_GPa": null, "Young's_modulus_in_GPa": null}, "notes_on_the_results": {"notes": ["There are no elastic constants in HSEsol. The strained cells are first relaxed in r²SCAN, from the hybrid's structure. There a strain of about 2% moves atoms by up to 0.49 Å, too far for the stresses to be taken as linear in it. So in that functional, and at that lattice, the crystal is very soft along that motion, or unstable."]}, "run_times": {"this_calculation": ["r²SCAN relaxation in a fixed cell for the elastic constants, 3 runs (40 atoms, 6×6×6 k-mesh): from 20 s (3 steps) to 3.4 min (13 steps) on 16 vCPUs (AMD EPYC), summing to 5.9 min."]}}